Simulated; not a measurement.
{"formula": "Mg2IrPd", "space_group": "Fm-3m", "property": "relaxed structure and formation energy", "method": {"name": "r²SCAN", "program": "our DFT code", "known_error": "On alloys and other crystals with few anions or none in our tests, it missed measured formation enthalpies by 0.05 eV per atom and volumes by 1.5% on average. Its competing phases and elements may have used any of our builds. Put on one zero, their energies agreed within 0.13 meV per atom in nine of ten, but about one magnetic run in fifty ended in another state."}, "notes": ["A learned potential took the relaxation's first steps, and DFT finished it. No distortion of lower symmetry was looked for, except any that an order of spins or orbitals brings, so the crystal may be unstable against one.", "The values with spin–orbit coupling rest on a further run, with no atom moved. All the others leave it out. In our tests on six compounds, our DFT code and VASP differed by 0.01 eV per atom on average in the coupling's effect on the formation energy.", "The hull is built from a list of measured and predicted phases of these elements, in the same method. Most of those were relaxed by a learned potential and then loosely by DFT, which in a few left the potential's cell as it was.", "In our tests the cohesive energies of 22 transition metals missed by 0.4 eV per atom on average, and a compound carries its elements' errors in proportion.", "The states at the Fermi level are averaged over about 0.1 eV.", "The formation energy is relative to hcp Mg, fcc Ir and fcc Pd (ferromagnetic in r²SCAN, unlike the real metal; the moments lower that metal by about 10 meV per Pd atom).", "Our list of phases has no other structure of this formula, so none was compared.", "The relaxed crystal is itself among the listed phases, one from the Materials Project."], "values": {"formation_energy_eV_per_atom": -0.524, "energy_above_hull_meV_per_atom": 39, "cohesive_energy_eV_per_atom": 4.19, "band_gap_eV": 0.0, "states_at_fermi_level_per_eV_per_atom": 0.35, "unenhanced_sommerfeld_coefficient_mJ_per_K2_per_mol_of_atoms": 0.83, "density_g_per_cm3": 9.56, "volume_Å3_per_atom": 15.08, "magnetic_order": "none", "formation_energy_with_spin_orbit_eV_per_atom": -0.506, "band_gap_with_spin_orbit_eV": 0.0, "states_at_fermi_level_with_spin_orbit_per_eV_per_atom": 0.36, "dimensions_of_bonding": 3, "is_polar": false, "nearest_neighbours_Å": {"Mg–Ir": 2.7, "Mg–Pd": 2.7}, "neighbours": {"Mg": "4 Ir at 2.70 Å, 4 Pd at 2.70 Å and 6 Mg at 3.11 Å", "Ir": "8 Mg at 2.70 Å and 6 Pd at 3.11 Å", "Pd": "8 Mg at 2.70 Å and 6 Ir at 3.11 Å"}, "lowest_mixture_of_other_formulas": [{"formula": "Mg4IrPd3", "space_group": "P4/mmm", "share_of_atoms": 0.667, "formation_energy_eV_per_atom": -0.645, "structure_is_by_analogy": true}, {"formula": "MgIr", "space_group": "Cmce", "share_of_atoms": 0.333, "formation_energy_eV_per_atom": -0.401, "structure_is_from": "the Materials Project"}], "energy_above_that_mixture_meV_per_atom": 39}, "structure": {"cell": {"a": 6.225}, "sites": [["Mg", "8c", 0.25, 0.25, 0.25], ["Ir", "4a", 0, 0, 0], ["Pd", "4b", 0.5, 0.5, 0.5]], "relaxed_in": "r²SCAN", "before_relaxation": {"source": "a calculated one from the Alexandria database", "space_group": "Fm-3m", "cell": {"a": 6.285}, "sites": [["Mg", "8c", 0.25, 0.25, 0.25], ["Ir", "4a", 0, 0, 0], ["Pd", "4b", 0.5, 0.5, 0.5]]}}, "notes_on_the_results": {"notes": ["No lower state came from starting with parallel spins."]}, "run_times": {"relaxation_and_ground_state": ["The learned potential PET-MAD, first guess at the structure, which DFT may not use (4 atoms): 11 s on 4 vCPUs (Intel Xeon).", "Our DFT code, r²SCAN single point, 4 runs (4 atoms): from 4 s (5×5×5 k-mesh, spin-polarised) to 6 s (8×8×8 k-mesh, spin-polarised, light settings) on 4 vCPUs (Intel Xeon), summing to 20 s.", "Our DFT code, r²SCAN relaxation, 2 runs (4 atoms): 7 s (9×9×9 k-mesh, 3 steps) and 9 s (15×15×15 k-mesh, 4 steps) on 4 vCPUs (Intel Xeon).", "Our DFT code, r²SCAN single point with band energies (4 atoms, 9×9×9 k-mesh, bands at 132 k-points): 6 s on 4 vCPUs (Intel Xeon).", "Our DFT code, r²SCAN single point with density of states (4 atoms, 13×13×13 k-mesh): 14 s on 4 vCPUs (Intel Xeon).", "Our DFT code, r²SCAN+SOC single point with density of states (4 atoms, 13×13×13 k-mesh): 9 s on 16 vCPUs (Intel Xeon).", "Together these used 6.9 vCPU-minutes."]}}